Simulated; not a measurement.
{"series": "exchange with a surface group, as the site's atoms change (reaction: PH₃(g) + Cl* → PH₂* + HCl(g); crystal: Ge; face: (001)-2×1; cover of the other sites: Cl)", "what_changes": "the site's atoms", "about": "These values are gathered from the members' own records, and the series may have further members that aren't given here. A pair of members is compared in the methods that have both. The methods disagree on it if two put it in opposite orders, each by more than any stated margin, and it's otherwise too close to tell if one is within that margin. Signs are counted likewise. A percentage is null where the mean size is within the margin. Agreement between methods doesn't show that they're right.", "quantities": [{"quantity": "the barrier from the lowest earlier minimum on the surface to the saddle, in eV", "methods_and_checks": ["Plane-wave PAW DFT on slabs in the DFT code, with no zero-point terms. A learned potential proposed the structures, r²SCAN+rVV10 converged them, and any other method is a single point on those. This sort of step hasn't been checked against measurements. Where 17 of our saddles' energies from the gas were set against experiments, mostly for small molecules on silicon and metals, r²SCAN+rVV10 was off by 0.38 eV on average (70% of their mean size), and too low in 16. On the same structures the error was 0.30 eV (55%) in rev-vdW-DF2, 0.28 eV (51%) in RPBE. RPBE has no dispersion term, so can put a state that dispersion binds, as it does a large adsorbed molecule, far too high. The methods' agreement is therefore also counted without it. A value “on a cluster” is a hybrid's on the slab, corrected to the named method on a cluster that is cut from it, and so isn't independent of that hybrid's."], "members": [{"member": "at a surface Ge atom", "r²SCAN+rVV10": 0.45, "CCSD(T) on a cluster": 0.63, "HSE06-D3(BJ)": 0.44, "rev-vdW-DF2": 0.48, "RPBE": 0.8, "ωB97M-V": 0.68}, {"member": "at a surface Sn atom next to Ge", "r²SCAN+rVV10": 0.76, "CCSD(T) on a cluster": 0.82, "HSE06-D3(BJ)": 0.72, "rev-vdW-DF2": 0.72, "RPBE": 0.92, "ωB97M-V": 0.83}], "agreement": {"margin": 0.03, "all methods but CCSD(T) on a cluster and RPBE": {"on_each_member's_sign": {"agree": 2, "disagree": 0}, "on_each_pair's_order": {"agree": 1, "disagree": 0}}, "all methods": {"on_each_member's_sign": {"agree": 2, "disagree": 0}, "on_each_pair's_order": {"agree": 1, "disagree": 0}}, "HSE06-D3(BJ) against r²SCAN+rVV10": {"on_each_member's_sign": {"agree": 2, "disagree": 0}, "on_each_pair's_order": {"agree": 1, "disagree": 0}, "mean_difference": -0.025, "mean_absolute_difference_as_percent_of_the_mean_size": 4.1, "mean_absolute_difference_in_changes_between_members_as_percent_of_their_mean_size": 9.7}, "rev-vdW-DF2 against r²SCAN+rVV10": {"on_each_member's_sign": {"agree": 2, "disagree": 0}, "on_each_pair's_order": {"agree": 1, "disagree": 0}, "mean_difference": -0.005, "mean_absolute_difference_as_percent_of_the_mean_size": 5.8, "mean_absolute_difference_in_changes_between_members_as_percent_of_their_mean_size": 22.6}, "ωB97M-V against r²SCAN+rVV10": {"on_each_member's_sign": {"agree": 2, "disagree": 0}, "on_each_pair's_order": {"agree": 1, "disagree": 0}, "mean_difference": 0.15, "mean_absolute_difference_as_percent_of_the_mean_size": 24.8, "mean_absolute_difference_in_changes_between_members_as_percent_of_their_mean_size": 51.6}, "CCSD(T) on a cluster against r²SCAN+rVV10": {"on_each_member's_sign": {"agree": 2, "disagree": 0}, "on_each_pair's_order": {"agree": 1, "disagree": 0}, "mean_difference": 0.12, "mean_absolute_difference_as_percent_of_the_mean_size": 19.8, "mean_absolute_difference_in_changes_between_members_as_percent_of_their_mean_size": 38.7}, "RPBE against r²SCAN+rVV10": {"on_each_member's_sign": {"agree": 2, "disagree": 0}, "on_each_pair's_order": {"agree": 1, "disagree": 0}, "mean_difference": 0.255, "mean_absolute_difference_as_percent_of_the_mean_size": 42.1, "mean_absolute_difference_in_changes_between_members_as_percent_of_their_mean_size": 61.3}}}, {"quantity": "the largest rise on the whole way from the reactants to the products, any desorption included, in eV", "methods_and_checks": ["Plane-wave PAW DFT on slabs in the DFT code, with no zero-point terms. A learned potential proposed the structures, r²SCAN+rVV10 converged them, and any other method is a single point on those. This sort of step hasn't been checked against measurements. Where 17 of our saddles' energies from the gas were set against experiments, mostly for small molecules on silicon and metals, r²SCAN+rVV10 was off by 0.38 eV on average (70% of their mean size), and too low in 16. On the same structures the error was 0.30 eV (55%) in rev-vdW-DF2, 0.28 eV (51%) in RPBE. RPBE has no dispersion term, so can put a state that dispersion binds, as it does a large adsorbed molecule, far too high. The methods' agreement is therefore also counted without it. A value “on a cluster” is a hybrid's on the slab, corrected to the named method on a cluster that is cut from it, and so isn't independent of that hybrid's."], "members": [{"member": "at a surface Ge atom", "r²SCAN+rVV10": 0.45, "CCSD(T) on a cluster": 0.63, "HSE06-D3(BJ)": 0.44, "rev-vdW-DF2": 0.48, "RPBE": 1.24, "ωB97M-V": 0.68}, {"member": "at a surface Sn atom next to Ge", "r²SCAN+rVV10": 0.76, "CCSD(T) on a cluster": 0.82, "HSE06-D3(BJ)": 0.72, "rev-vdW-DF2": 0.72, "RPBE": 1.34, "ωB97M-V": 0.83}], "agreement": {"margin": 0.03, "all methods but CCSD(T) on a cluster and RPBE": {"on_each_member's_sign": {"agree": 2, "disagree": 0}, "on_each_pair's_order": {"agree": 1, "disagree": 0}}, "all methods": {"on_each_member's_sign": {"agree": 2, "disagree": 0}, "on_each_pair's_order": {"agree": 1, "disagree": 0}}, "HSE06-D3(BJ) against r²SCAN+rVV10": {"on_each_member's_sign": {"agree": 2, "disagree": 0}, "on_each_pair's_order": {"agree": 1, "disagree": 0}, "mean_difference": -0.025, "mean_absolute_difference_as_percent_of_the_mean_size": 4.1, "mean_absolute_difference_in_changes_between_members_as_percent_of_their_mean_size": 9.7}, "rev-vdW-DF2 against r²SCAN+rVV10": {"on_each_member's_sign": {"agree": 2, "disagree": 0}, "on_each_pair's_order": {"agree": 1, "disagree": 0}, "mean_difference": -0.005, "mean_absolute_difference_as_percent_of_the_mean_size": 5.8, "mean_absolute_difference_in_changes_between_members_as_percent_of_their_mean_size": 22.6}, "ωB97M-V against r²SCAN+rVV10": {"on_each_member's_sign": {"agree": 2, "disagree": 0}, "on_each_pair's_order": {"agree": 1, "disagree": 0}, "mean_difference": 0.15, "mean_absolute_difference_as_percent_of_the_mean_size": 24.8, "mean_absolute_difference_in_changes_between_members_as_percent_of_their_mean_size": 51.6}, "CCSD(T) on a cluster against r²SCAN+rVV10": {"on_each_member's_sign": {"agree": 2, "disagree": 0}, "on_each_pair's_order": {"agree": 1, "disagree": 0}, "mean_difference": 0.12, "mean_absolute_difference_as_percent_of_the_mean_size": 19.8, "mean_absolute_difference_in_changes_between_members_as_percent_of_their_mean_size": 38.7}, "RPBE against r²SCAN+rVV10": {"on_each_member's_sign": {"agree": 2, "disagree": 0}, "on_each_pair's_order": {"agree": 1, "disagree": 0}, "mean_difference": 0.685, "mean_absolute_difference_as_percent_of_the_mean_size": 113.2, "mean_absolute_difference_in_changes_between_members_as_percent_of_their_mean_size": 67.7}}}, {"quantity": "the saddle's energy from the gas, in eV", "methods_and_checks": ["Plane-wave PAW DFT on slabs in the DFT code, with no zero-point terms. A learned potential proposed the structures, r²SCAN+rVV10 converged them, and any other method is a single point on those. This sort of step hasn't been checked against measurements. Where 17 of our saddles' energies from the gas were set against experiments, mostly for small molecules on silicon and metals, r²SCAN+rVV10 was off by 0.38 eV on average (70% of their mean size), and too low in 16. On the same structures the error was 0.30 eV (55%) in rev-vdW-DF2, 0.28 eV (51%) in RPBE. RPBE has no dispersion term, so can put a state that dispersion binds, as it does a large adsorbed molecule, far too high. The methods' agreement is therefore also counted without it. A value “on a cluster” is a hybrid's on the slab, corrected to the named method on a cluster that is cut from it, and so isn't independent of that hybrid's."], "members": [{"member": "at a surface Ge atom", "r²SCAN+rVV10": 0.32, "CCSD(T) on a cluster": 0.46, "HSE06-D3(BJ)": 0.25, "rev-vdW-DF2": 0.36, "RPBE": 1.24, "ωB97M-V": 0.48}, {"member": "at a surface Sn atom next to Ge", "r²SCAN+rVV10": 0.46, "CCSD(T) on a cluster": 0.61, "HSE06-D3(BJ)": 0.39, "rev-vdW-DF2": 0.48, "RPBE": 1.34, "ωB97M-V": 0.61}], "agreement": {"margin": 0.03, "all methods but CCSD(T) on a cluster and RPBE": {"on_each_member's_sign": {"agree": 2, "disagree": 0}, "on_each_pair's_order": {"agree": 1, "disagree": 0}}, "all methods": {"on_each_member's_sign": {"agree": 2, "disagree": 0}, "on_each_pair's_order": {"agree": 1, "disagree": 0}}, "HSE06-D3(BJ) against r²SCAN+rVV10": {"on_each_member's_sign": {"agree": 2, "disagree": 0}, "on_each_pair's_order": {"agree": 1, "disagree": 0}, "mean_difference": -0.07, "mean_absolute_difference_as_percent_of_the_mean_size": 17.9, "mean_absolute_difference_in_changes_between_members_as_percent_of_their_mean_size": 0.0}, "rev-vdW-DF2 against r²SCAN+rVV10": {"on_each_member's_sign": {"agree": 2, "disagree": 0}, "on_each_pair's_order": {"agree": 1, "disagree": 0}, "mean_difference": 0.03, "mean_absolute_difference_as_percent_of_the_mean_size": 7.7, "mean_absolute_difference_in_changes_between_members_as_percent_of_their_mean_size": 14.3}, "ωB97M-V against r²SCAN+rVV10": {"on_each_member's_sign": {"agree": 2, "disagree": 0}, "on_each_pair's_order": {"agree": 1, "disagree": 0}, "mean_difference": 0.155, "mean_absolute_difference_as_percent_of_the_mean_size": 39.7, "mean_absolute_difference_in_changes_between_members_as_percent_of_their_mean_size": 7.1}, "CCSD(T) on a cluster against r²SCAN+rVV10": {"on_each_member's_sign": {"agree": 2, "disagree": 0}, "on_each_pair's_order": {"agree": 1, "disagree": 0}, "mean_difference": 0.145, "mean_absolute_difference_as_percent_of_the_mean_size": 37.2, "mean_absolute_difference_in_changes_between_members_as_percent_of_their_mean_size": 7.1}, "RPBE against r²SCAN+rVV10": {"on_each_member's_sign": {"agree": 2, "disagree": 0}, "on_each_pair's_order": {"agree": 1, "disagree": 0}, "mean_difference": 0.9, "mean_absolute_difference_as_percent_of_the_mean_size": 230.8, "mean_absolute_difference_in_changes_between_members_as_percent_of_their_mean_size": 28.6}}}, {"quantity": "the adsorption energy, in eV", "methods_and_checks": ["Plane-wave PAW DFT on slabs in the DFT code, with no zero-point terms. A learned potential proposed the structures, r²SCAN+rVV10 converged them, and any other method is a single point on those. This sort of step hasn't been checked against measurements. Where 17 of our saddles' energies from the gas were set against experiments, mostly for small molecules on silicon and metals, r²SCAN+rVV10 was off by 0.38 eV on average (70% of their mean size), and too low in 16. On the same structures the error was 0.30 eV (55%) in rev-vdW-DF2, 0.28 eV (51%) in RPBE. RPBE has no dispersion term, so can put a state that dispersion binds, as it does a large adsorbed molecule, far too high. The methods' agreement is therefore also counted without it. A value “on a cluster” is a hybrid's on the slab, corrected to the named method on a cluster that is cut from it, and so isn't independent of that hybrid's."], "members": [{"member": "at a surface Ge atom", "r²SCAN+rVV10": -0.14, "CCSD(T) on a cluster": -0.17, "HSE06-D3(BJ)": -0.19, "rev-vdW-DF2": -0.12, "RPBE": 0.44, "ωB97M-V": -0.19}, {"member": "at a surface Sn atom next to Ge", "r²SCAN+rVV10": -0.29, "CCSD(T) on a cluster": -0.2, "HSE06-D3(BJ)": -0.32, "rev-vdW-DF2": -0.25, "RPBE": 0.42, "ωB97M-V": -0.22}], "agreement": {"margin": 0.03, "all methods but CCSD(T) on a cluster and RPBE": {"on_each_member's_sign": {"agree": 2, "disagree": 0}, "on_each_pair's_order": {"agree": 0, "disagree": 0, "too_close_to_tell": 1}}, "all methods": {"on_each_member's_sign": {"agree": 0, "disagree": 2}, "on_each_pair's_order": {"agree": 0, "disagree": 0, "too_close_to_tell": 1}}, "HSE06-D3(BJ) against r²SCAN+rVV10": {"on_each_member's_sign": {"agree": 2, "disagree": 0}, "on_each_pair's_order": {"agree": 1, "disagree": 0}, "mean_difference": -0.04, "mean_absolute_difference_as_percent_of_the_mean_size": 18.6, "mean_absolute_difference_in_changes_between_members_as_percent_of_their_mean_size": 13.3}, "rev-vdW-DF2 against r²SCAN+rVV10": {"on_each_member's_sign": {"agree": 2, "disagree": 0}, "on_each_pair's_order": {"agree": 1, "disagree": 0}, "mean_difference": 0.03, "mean_absolute_difference_as_percent_of_the_mean_size": 14.0, "mean_absolute_difference_in_changes_between_members_as_percent_of_their_mean_size": 13.3}, "ωB97M-V against r²SCAN+rVV10": {"on_each_member's_sign": {"agree": 2, "disagree": 0}, "on_each_pair's_order": {"agree": 0, "disagree": 0, "too_close_to_tell": 1}, "mean_difference": 0.01, "mean_absolute_difference_as_percent_of_the_mean_size": 27.9, "mean_absolute_difference_in_changes_between_members_as_percent_of_their_mean_size": 80.0}, "CCSD(T) on a cluster against r²SCAN+rVV10": {"on_each_member's_sign": {"agree": 2, "disagree": 0}, "on_each_pair's_order": {"agree": 0, "disagree": 0, "too_close_to_tell": 1}, "mean_difference": 0.03, "mean_absolute_difference_as_percent_of_the_mean_size": 27.9, "mean_absolute_difference_in_changes_between_members_as_percent_of_their_mean_size": 80.0}, "RPBE against r²SCAN+rVV10": {"on_each_member's_sign": {"agree": 0, "disagree": 2}, "on_each_pair's_order": {"agree": 0, "disagree": 0, "too_close_to_tell": 1}, "mean_difference": 0.645, "mean_absolute_difference_as_percent_of_the_mean_size": 300.0, "mean_absolute_difference_in_changes_between_members_as_percent_of_their_mean_size": 86.7}}}, {"quantity": "the reaction energy, in eV", "methods_and_checks": ["Plane-wave PAW DFT on slabs in the DFT code, with no zero-point terms. A learned potential proposed the structures, r²SCAN+rVV10 converged them, and any other method is a single point on those. This sort of step hasn't been checked against measurements. Where 17 of our saddles' energies from the gas were set against experiments, mostly for small molecules on silicon and metals, r²SCAN+rVV10 was off by 0.38 eV on average (70% of their mean size), and too low in 16. On the same structures the error was 0.30 eV (55%) in rev-vdW-DF2, 0.28 eV (51%) in RPBE. RPBE has no dispersion term, so can put a state that dispersion binds, as it does a large adsorbed molecule, far too high. The methods' agreement is therefore also counted without it. A value “on a cluster” is a hybrid's on the slab, corrected to the named method on a cluster that is cut from it, and so isn't independent of that hybrid's."], "members": [{"member": "at a surface Ge atom", "r²SCAN+rVV10": 0.13, "CCSD(T) on a cluster": 0.03, "HSE06-D3(BJ)": 0.03, "rev-vdW-DF2": 0.12, "RPBE": 0.23, "ωB97M-V": 0.09}, {"member": "at a surface Sn atom next to Ge", "r²SCAN+rVV10": 0.19, "CCSD(T) on a cluster": 0.09, "HSE06-D3(BJ)": 0.07, "rev-vdW-DF2": 0.14, "RPBE": 0.23, "ωB97M-V": 0.13}], "agreement": {"margin": 0.03, "all methods but CCSD(T) on a cluster and RPBE": {"on_each_member's_sign": {"agree": 1, "disagree": 0, "too_close_to_tell": 1}, "on_each_pair's_order": {"agree": 0, "disagree": 0, "too_close_to_tell": 1}}, "all methods": {"on_each_member's_sign": {"agree": 1, "disagree": 0, "too_close_to_tell": 1}, "on_each_pair's_order": {"agree": 0, "disagree": 0, "too_close_to_tell": 1}}, "HSE06-D3(BJ) against r²SCAN+rVV10": {"on_each_member's_sign": {"agree": 1, "disagree": 0, "too_close_to_tell": 1}, "on_each_pair's_order": {"agree": 1, "disagree": 0}, "mean_difference": -0.11, "mean_absolute_difference_as_percent_of_the_mean_size": 68.8, "mean_absolute_difference_in_changes_between_members_as_percent_of_their_mean_size": 33.3}, "rev-vdW-DF2 against r²SCAN+rVV10": {"on_each_member's_sign": {"agree": 2, "disagree": 0}, "on_each_pair's_order": {"agree": 0, "disagree": 0, "too_close_to_tell": 1}, "mean_difference": -0.03, "mean_absolute_difference_as_percent_of_the_mean_size": 18.8, "mean_absolute_difference_in_changes_between_members_as_percent_of_their_mean_size": 66.7}, "ωB97M-V against r²SCAN+rVV10": {"on_each_member's_sign": {"agree": 2, "disagree": 0}, "on_each_pair's_order": {"agree": 1, "disagree": 0}, "mean_difference": -0.05, "mean_absolute_difference_as_percent_of_the_mean_size": 31.2, "mean_absolute_difference_in_changes_between_members_as_percent_of_their_mean_size": 33.3}, "CCSD(T) on a cluster against r²SCAN+rVV10": {"on_each_member's_sign": {"agree": 1, "disagree": 0, "too_close_to_tell": 1}, "on_each_pair's_order": {"agree": 1, "disagree": 0}, "mean_difference": -0.1, "mean_absolute_difference_as_percent_of_the_mean_size": 62.5, "mean_absolute_difference_in_changes_between_members_as_percent_of_their_mean_size": 0.0}, "RPBE against r²SCAN+rVV10": {"on_each_member's_sign": {"agree": 2, "disagree": 0}, "on_each_pair's_order": {"agree": 0, "disagree": 0, "too_close_to_tell": 1}, "mean_difference": 0.07, "mean_absolute_difference_as_percent_of_the_mean_size": 43.8, "mean_absolute_difference_in_changes_between_members_as_percent_of_their_mean_size": 100.0}}}]}